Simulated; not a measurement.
{"formula": "SrCo4As12", "space_group": "Im-3", "property": "band gap", "method": {"name": "HSE06, without phonons or spin–orbit coupling", "program": "dft", "known_error": "In our tests HSE06 and r²SCAN disagreed on which magnets are half-metals, as on Co₂MnSi and Co₂FeSi, and we have no test of one spin's gap against measurement."}, "notes": ["The run keeps the crystal's symmetry, so it could miss a gap that needs orbitals or charges to order.", "HSE06 exaggerates a metal's splitting of the spins, and can make a half-metal of one that really has no such gap, or no moments.", "The remaining notes are on the crystal's structure and ground state.", "r²SCAN puts the magnetic metals Cr, Fe and Co too low in energy beside many of their compounds, so one that has been made can seem unstable, most of all where that element is among its competing phases.", "r²SCAN can give a metal moments that are too large, or that the real one lacks, and can choose the wrong order."], "values": {"band_gap_eV": 0.0, "gap_of_one_spin_eV": 0.84, "sizes_of_the_largest_moments_within_atomic_spheres_μB": {"Co": 0.85}}, "structure": {"cell": {"a": 8.336}, "sites": [["Sr", "2a", 0, 0, 0], ["Co", "8c", 0.25, 0.25, 0.25], ["As", "24g", 0, 0.1537, 0.347]], "relaxed_in": "r²SCAN", "starting_structure": "a calculated one from the Alexandria database"}, "ground_state": {"method": "r²SCAN", "program": "dft", "energy_above_hull_meV_per_atom": 51, "band_gap_eV": 0.0, "magnetic_order": "ferromagnetic"}, "notes_on_the_results": {"notes": ["It is a half-metal in HSE06: the minority spin has a gap of 0.84 eV, with the Fermi level about 0.4 eV above the gap's lower edge.", "In r²SCAN it is a half-metal too."]}, "run_times": {"this_property": ["HSE06 single point with band energies (17 atoms, 4×4×4 k-mesh, bands at 6 k-points, spin-polarised): 1.8 min on 16 vCPUs (AMD EPYC).", "HSE06 single point (17 atoms, 4×4×4 k-mesh, spin-polarised): 69 s on 16 vCPUs (AMD EPYC).", "Together these used 47 vCPU-minutes."]}}